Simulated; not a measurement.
{"formula": "MnCu2Au2", "space_group": "C2/m", "property": "magnetocrystalline anisotropy and orbital moments", "method": {"name": "r²SCAN with spin–orbit coupling, in the projected form, by second variation, summed by tetrahedra", "program": "dft", "known_error": "On 20 ferromagnetic metals in our tests, given their measured structures and orders, it had the measured easy direction for 16 and the anisotropy constant within a factor of two for 10, but another order can reverse its sign. r²SCAN has no unique form for spins that can tilt. On 60 random magnets with small cells, in the DFT code but with smearing, older PAW data and coarser k-meshes, the spin–orbit part in its multicollinear form, which we trust less, differed from the projected form's by a median of 21%, and had the other sign for 6. In the projected form, second variation came within 10% of self-consistent runs for 56 of the 58 of those that had both."}, "notes": ["The anisotropy field is 2K/M, the magnetic hardness is √(K/μ₀M²), and the bound on the energy product is for a coercivity as large as that field.", "With so heavy an element, second variation can be a third off a self-consistent result.", "The anisotropy is for 0 K, and includes the dipolar energy. We haven't tested the orbital moments against measurements.", "The remaining notes are on the crystal's structure and ground state.", "r²SCAN can give a metal moments that are too large, or that the real one lacks, and can choose the wrong order."], "values": {"anisotropy_constant_MJ_per_m3": 0.72, "anisotropy_energy_meV_per_magnetic_atom": 0.33, "easy_axis": "[0.34 0 1]", "hard_axis": "[1 0 0.47]", "direction_is_clear_of_the_k_point_error": true, "anisotropy_field_T": 2.7, "magnetic_hardness_parameter": 1.41, "bound_on_the_energy_product_kJ_per_m3": 90, "spin_magnetisation_T": 0.67, "orbital_moments_μB": {"spins along [0.34 0 1]": {"Mn": -0.01, "Au": 0.021}, "spins along b": {"Mn": 0.0, "Au": 0.018}}}, "structure": {"cell": {"a": 8.663, "b": 3.85, "c": 6.163, "beta": 134.56}, "sites": [["Mn", "2a", 0, 0, 0], ["Cu", "4i", 0.1972, 0, 0.5929], ["Au", "4i", 0.4117, 0, 0.2053]], "relaxed_in": "r²SCAN", "starting_structure": "a calculated one from the Alexandria database"}, "ground_state": {"method": "r²SCAN", "program": "dft", "energy_above_hull_meV_per_atom": 35, "magnetic_order": "ferromagnetic"}, "notes_on_the_results": {"notes": ["Spin–orbit coupling is added to the collinear state by second variation. In r²SCAN the spin moments within atomic spheres are Mn 4.09, Au 0.05 μB.", "The easiest direction is [0.34 0 1]. Spins along b cost 0.330 meV per magnetic atom more, and along [1 0 0.47], the hardest, 1.163. The barrier between the first two is K = 0.72 MJ/m³, to within about 0.11 from the k-points and how they are summed.", "In meV per magnetic atom, the energy along b less that along [0.34 0 1] is made of +0.356 from spin–orbit coupling in second variation with smearing, −0.006 from removing the smearing and −0.020 from the dipolar fields between the atoms (without a sample's shape). Half the change in each element's spin–orbit energy is Mn −0.003, Cu −0.010, Au +0.357. That splits what two elements cause together equally between them, and would add up to the first part if second order were exact.", "Orbital moments are means over a site's atoms, projected on orthogonalised (Löwdin) atomic orbitals, in second variation, and positive where parallel to the atom's spin.", "The dipolar part is summed over the spin density of the run without spin–orbit coupling. It leaves out each atom's field on itself, taking an atom to be all the points that lie nearest to it. With touching spheres as the atoms, it would be −0.019 meV per magnetic atom, in place of −0.020.", "In its projected form, r²SCAN sees the spin density only along the direction that is being tested, so a tilt of the spins away from that direction has no exchange field.", "The finest k-mesh has 16,200 points. The directions' energies are summed on it by tetrahedra, which have no smearing but converge more slowly with the k-mesh. The density, the spin and orbital moments and the elements' shares have a Gaussian smearing of 0.1 eV. The PAW data and the cutoff, of 528 eV, are the defaults of the DFT code."]}, "run_times": {"this_property": ["r²SCAN single point (5 atoms, 600 k-points, spin-polarised): 26 s on 4 vCPUs (Intel Xeon).", "NumPy and SciPy, dipolar sum over the spin density: 2 s on 4 vCPUs (Intel Xeon).", "r²SCAN single point with force-theorem magnetic anisotropy, continued from the converged state, 2 runs (5 atoms, 600 k-points, spin-polarised): 4.2 min (4,800-point k-mesh for the non-self-consistent bands) and 9.3 min (16,200-point k-mesh for the non-self-consistent bands) on 4 vCPUs (Intel Xeon).", "Together these used 56 vCPU-minutes."]}}